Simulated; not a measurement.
{"formula": "NiPt4CuGa2", "space_group": "P4/mmm", "property": "plasma frequency and Fermi velocity", "method": {"name": "r²SCAN", "program": "The DFT code and BoltzTraP2 26.3.1", "known_error": "In our tests on 28 metals, its plasma frequencies missed the measured ones by 13% in the median and were mostly too high, most of all in the magnets Fe and FeSn, at 1.7 and 2.6 times the measured."}, "notes": ["BoltzTraP2 interpolated the bands from 1518 irreducible k-points. The sums over the Fermi surface are at 300 K, without spin–orbit coupling. The plasma frequency is Drude's, unscreened. All electrons are taken to have one mean free path λ, which isn't calculated. Correlations that make electrons heavier are left out.", "These are the figures of the magnetic order that is given, and can change much with that order.", "The remaining notes are on the crystal's structure and ground state.", "r²SCAN can give a metal moments that are too large, or that the real one lacks, and can choose the wrong order."], "structure": {"cell": {"a": 4.44, "c": 5.635}, "sites": [["Ni", "1a", 0, 0, 0], ["Pt", "4i", 0, 0.5, 0.2472], ["Cu", "1d", 0.5, 0.5, 0.5], ["Ga", "1b", 0, 0, 0.5], ["Ga", "1c", 0.5, 0.5, 0]], "relaxed_in": "r²SCAN", "starting_structure": "a calculated one from the Open Quantum Materials Database"}, "values": {"plasma_frequency_eV": 4.39, "rms_fermi_velocity_1e5_m_per_s": 4.52, "resistivity_times_mean_free_path_1e-16_ohm_m2": 13.6, "lowest_plasma_frequency_eV": 3.35, "highest_plasma_frequency_eV": 4.83, "resistivity_times_mean_free_path_along_best_axis_1e-16_ohm_m2": 11.2, "resistivity_times_mean_free_path_along_worst_axis_1e-16_ohm_m2": 23.7}, "ground_state": {"method": "r²SCAN", "program": "dft", "energy_above_hull_meV_per_atom": 46, "magnetic_order": "antiferromagnetic"}, "notes_on_the_results": {"notes": ["The plasma frequency is 4.83 eV in the ab plane and 3.35 along c, with a root mean square of 4.39. On their own k-mesh, these sums have 0.50 states per eV and atom at the Fermi level.", "The resistivity times λ is 11.2 × 10⁻¹⁶ Ω m² in the ab plane and 23.7 along c, with a harmonic mean of 13.6."]}, "run_times": {"this_property": ["r²SCAN single point with band energies, 14 runs (16 atoms, 384 k-points, spin-polarised): from 22 s (bands at 45 k-points) to 86 s (bands at 304 k-points) on 16 vCPUs, summing to 15 min.", "BoltzTraP2, band interpolation and Boltzmann transport, 5 runs (16 atoms, 24 bands): from 11 s (45 irreducible k-points) to 36 s (1,518 irreducible k-points) on 4 vCPUs (AMD EPYC), summing to 1.8 min.", "Together these used 4.1 vCPU-hours."]}}